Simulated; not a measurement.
{"formula": "Y3Au2Zn3", "space_group": "Cmcm", "property": "electric field gradients and quadrupole couplings", "method": {"name": "r²SCAN", "program": "dft", "known_error": "These runs use's own PAW data, which differ from the ground state's."}, "notes": ["The gradients are for atoms at rest. Vzz is the tensor's principal value of largest size. A coupling is the size of eQVzz/h, for the isotope's tabulated quadrupole moment Q (Stone, IAEA, INDC(NDS)-0833, 2021). A site's number counts its element's sites in the structure's order.", "Spin–orbit coupling is left out, which can move the gradients at and beside Au. In our tests it moved some heavy elements' by next to nothing, and Bi's in Bi₂Se₃ by over half."], "caution": "Some of these results are doubtful; see the notes after them.", "values": {"sites": {"Y1": {"Vzz_1e21_V_per_m2": -4.89, "asymmetry": 0.78}, "Y2": {"Vzz_1e21_V_per_m2": 3.03, "asymmetry": 0.67}, "Au": {"Vzz_1e21_V_per_m2": 25.6, "asymmetry": 0.49, "Vzz_axis": "at 89° to its shortest bond (to Zn)", "isotope": "197Au", "quadrupole_coupling_size_MHz": 338, "highest_NQR_line_MHz": 176}, "Zn1": {"Vzz_1e21_V_per_m2": -3.34, "asymmetry": 0.43, "isotope": "67Zn", "quadrupole_coupling_size_MHz": 9.86, "highest_NQR_line_MHz": 2.86}, "Zn2": {"Vzz_1e21_V_per_m2": 6.71, "asymmetry": 0.17, "isotope": "67Zn", "quadrupole_coupling_size_MHz": 19.8, "highest_NQR_line_MHz": 5.9}}}, "structure": {"cell": {"a": 4.457, "b": 10.397, "c": 14.705}, "sites": [["Y", "4c", 0, 0.1321, 0.25], ["Y", "8f", 0, 0.4034, 0.103], ["Au", "8f", 0, 0.3025, 0.6051], ["Zn", "4c", 0, 0.847, 0.25], ["Zn", "8f", 0, 0.1068, 0.0407]], "relaxed_in": "r²SCAN", "starting_structure": "a calculated one from the Alexandria database"}, "ground_state": {"method": "r²SCAN", "program": "dft", "energy_above_hull_meV_per_atom": 52, "magnetic_order": "none"}, "notes_on_the_results": {"notes": ["By Löwdin's projections in the DFT code, Au's d orbitals hold 9.63 electrons, and dxy + dx²−y² − (dxz + dyz)/2 − dz² is −0.01, with z along the axis of Vzz. These counts move charge from anions to cations, so they compare only between sites with like neighbours, and to about 0.03 electron. A positive imbalance makes Vzz more positive, but uneven p orbitals, which aren't counted, often outweigh it.", "The gradient at Au is less sure than the known error says. Those of linear gold(I) were 11 to 38% too small, and those of square-planar gold(III) up to 1.9 mm/s off, most of all where the measured one is near zero.", "At Y1, Y2, Zn1 and Zn2, a coarser mesh of k-points may change the gradient by up to a quarter, or by 0.04 × 10²¹ V/m² where it is small."]}, "run_times": {"this_property": ["r²SCAN single point with electric field gradients (16 atoms, 648 k-points): 3.6 min on 4 vCPUs (Intel Xeon).", "r²SCAN single point with electric field gradients on a coarser k-mesh as a check (16 atoms, 288 k-points): 65 s on 4 vCPUs (Intel Xeon).", "r²SCAN single point (16 atoms, 288 k-points): 18 s on 16 vCPUs (AMD EPYC).", "Together these used 24 vCPU-minutes."]}}